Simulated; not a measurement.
{"formula": "Li6MgBr2Cl6", "space_group": "Fm-3m", "property": "spin–orbit splittings at the band edges", "method": {"name": "r²SCAN with spin–orbit coupling", "program": "dft", "known_error": "In our tests on 11 semiconductors with no atom heavier than tellurium, r²SCAN's split-off energies were typically 5% under the measured ones (in Carrier and Wei, arXiv:cond-mat/0403409), while its gaps are usually too narrow, and its spin splittings have had only one test against measurement (Sakano et al., arXiv:1205.3005)."}, "notes": ["The bands, and so the gap, were made self-consistent with spin–orbit coupling, with no atom moved.", "The crystal has an inversion, which with time reversal keeps every level twofold, so no band's spins are split.", "The remaining notes are on the crystal's structure and ground state.", "The gap of a halide in r²SCAN is typically 25 to 35% too narrow, by our tests."], "values": {"r²SCAN_gap_without_the_coupling_eV": 6.59, "r²SCAN_gap_with_the_coupling_eV": 6.51, "valence_top_at": "Γ", "conduction_bottom_at": "Γ", "valence_spin_splitting_meV": 0, "valence_spin_splitting_coefficient_α_eV_Å": 0, "conduction_spin_splitting_meV": 0, "conduction_spin_splitting_coefficient_α_eV_Å": 0}, "structure": {"cell": {"a": 10.496}, "sites": [["Li", "24d", 0, 0.25, 0.25], ["Mg", "4a", 0, 0, 0], ["Br", "8c", 0.25, 0.25, 0.25], ["Cl", "24e", 0.2387, 0, 0]], "relaxed_in": "r²SCAN", "starting_structure": "a calculated one, made by putting other elements into a structure from the Materials Project or the Crystallography Open Database and relaxing it with the learned potential PET-OMat"}, "ground_state": {"method": "r²SCAN", "program": "dft", "energy_above_hull_meV_per_atom": 12, "magnetic_order": "none"}, "notes_on_the_results": {"notes": ["Without the coupling, neither edge is a threefold level that lies clear of the other bands, so no split-off energy is given."]}, "run_times": {"this_property": ["r²SCAN+SOC single point with band energies (15 atoms, 3×3×3 k-mesh, with a search for the band edges over many further k-points): 11 s on 16 vCPUs (Intel Xeon)."]}}